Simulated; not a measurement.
{"formula": "CsAgTeS3", "space_group": "P2_1/c", "property": "lattice thermal conductivity", "of": {"temperature_K": 300}, "method": {"name": "the phonons' Boltzmann equation with three-phonon, four-phonon and isotope scattering, and wave-like tunnelling between branches, on forces from r²SCAN+rVV10", "program": "The DFT code, phono3py 4.13 and FourPhonon 1.3, with our own scripts for the force constants", "known_error": "In our test of r²SCAN near 300 K on 7 crystals with such strongly damped phonons, it was typically a factor of 1.4 from the measured value, and mostly too low."}, "notes": ["The crystal is taken as perfectly ordered, and any mixing of its elements on one kind of site, as in a solid solution, would usually lower the conductivity, and greatly if their masses differ widely.", "The conductivity is a mean over directions, for the perfect lattice as it is at 0 K, whether or not that survives to this temperature.", "The force constants were fitted to the forces in 70 randomly displaced supercells, with Born charges found by perturbation theory with r²SCAN.", "The strongest bonds set the cubic forces' share, which says little of a loosely held atom.", "The carriers' medians are weighted by the heat that each mode carries, and that of the free path needn't be the product of the other two. These medians follow whichever modes still carry the heat, so more scattering can raise them.", "Branches are counted from the lowest at each wavevector.", "The phonons' mesh has 245 wavevectors, and a listed mode's share of the heat is that of all its equivalent wavevectors together. The modes nearest Γ also stand for the longer waves that the mesh misses, so their shares, and those of the lowest frequencies, depend on the mesh.", "Tunnelling between branches is in the conductivity, and is left out of the shares of the heat and of the medians.", "Wavevectors q are in the reciprocal axes of the conventional cell.", "The values leave out spin–orbit coupling.", "The remaining notes are on the crystal's structure and ground state.", "r²SCAN+rVV10 puts Cu's and Ag's filled d levels too high, so such a compound's gap is typically 0.6 to 1.1 eV too narrow, and can close."], "caution": "Some of these results are doubtful; see the notes after them.", "values": {"conductivity_W_per_m_K": 0.62, "conductivity_by_axis_W_per_m_K": {"a": 0.57, "b": 0.63, "c": 0.7}, "principal_conductivities_W_per_m_K": [0.54, 0.63, 0.7], "isotopically_pure_conductivity_W_per_m_K": 0.63, "conductivity_in_100_nm_grains_W_per_m_K": 0.52, "conductivity_by_axis_within_one_100_nm_grain_W_per_m_K": {"a": 0.47, "b": 0.53, "c": 0.58}, "frequency_below_which_heat_is_carried_in_100_nm_grains_cm-1": {"50%": 25, "90%": 77}, "percent_of_heat_by_the_lowest_three_branches_in_100_nm_grains": 67, "lattice_thermal_diffusivity_mm2_per_s": 0.46, "isochoric_heat_capacity_MJ_per_m3_K": 1.35, "heat_carriers": {"median_free_path_nm": 18, "median_speed_km_per_s": 1.5, "median_lifetime_ps": 10, "percent_of_heat_capacity_that_carries_half_the_heat": 0.65}, "frequency_below_which_heat_is_carried_cm-1": {"50%": 23, "90%": 65}, "percent_of_heat_by_frequency_cm-1": {"0 to 20": 41, "20 to 40": 39, "40 to 60": 9, "60 to 80": 4, "80 to 100": 2, "100 to 120": 0, "120 to 140": 0, "140 to 160": 0, "over 160": 5}, "percent_of_heat_by_branch": {"1": 28, "2": 22, "3": 24, "4": 3, "5": 2, "6": 1, "7 to 72": 21}, "modes_that_carry_the_most_heat": [{"branch": 3, "at": "q = (0, 1/5, 0)", "equivalent_wavevectors": 2, "frequency_cm-1": 18, "speed_km_per_s": 2.9, "lifetime_ps": 22, "percent_of_heat": 3.5}, {"branch": 3, "at": "q = (1/7, 0, 0)", "equivalent_wavevectors": 2, "frequency_cm-1": 15, "speed_km_per_s": 2.4, "lifetime_ps": 31, "percent_of_heat": 3.2}, {"branch": 3, "at": "q = (0, 1/5, 1/7)", "equivalent_wavevectors": 4, "frequency_cm-1": 24, "speed_km_per_s": 2.6, "lifetime_ps": 14, "percent_of_heat": 2.9}, {"branch": 3, "at": "q = (0, 0, 1/7)", "equivalent_wavevectors": 2, "frequency_cm-1": 16, "speed_km_per_s": 2.7, "lifetime_ps": 22, "percent_of_heat": 2.6}, {"branch": 2, "at": "q = (0, 0, 1/7)", "equivalent_wavevectors": 2, "frequency_cm-1": 10, "speed_km_per_s": 1.8, "lifetime_ps": 48, "percent_of_heat": 2.4}, {"branch": 1, "at": "q = (1/7, 0, −1/7)", "equivalent_wavevectors": 2, "frequency_cm-1": 9, "speed_km_per_s": 1.3, "lifetime_ps": 81, "percent_of_heat": 2.3}, {"branch": 2, "at": "q = (0, 1/5, 0)", "equivalent_wavevectors": 2, "frequency_cm-1": 11, "speed_km_per_s": 1.7, "lifetime_ps": 38, "percent_of_heat": 2.1}, {"branch": 3, "at": "q = (1/7, 1/5, 0)", "equivalent_wavevectors": 4, "frequency_cm-1": 24, "speed_km_per_s": 2.6, "lifetime_ps": 10, "percent_of_heat": 2.1}], "heat_capacity_weighted_anharmonic_linewidth_percent_of_frequency": 4.9, "cubic_forces_at_classical_thermal_displacements_percent_of_harmonic": 23, "four_phonon_percent_of_heat_carrying_phonons_scattering": 13, "tunnelling_percent_of_conductivity": 20}, "structure": {"cell": {"a": 7.827, "b": 10.795, "c": 8.571, "beta": 106.09}, "sites": [["Cs", "4e", 0.0099, 0.2329, 0.3824], ["Ag", "4e", 0.4248, 0.7464, 0.4787], ["Te", "4e", 0.42, 0.0074, 0.2289], ["S", "4e", 0.2433, 0.5532, 0.9012], ["S", "4e", 0.2431, 0.5461, 0.4661], ["S", "4e", 0.3772, 0.2269, 0.2223]], "relaxed_in": "r²SCAN+rVV10", "starting_structure": "a calculated one from the Materials Cloud three-dimensional crystals database, as copied in the data set Massive Atomic Diversity"}, "ground_state": {"method": "r²SCAN+rVV10", "program": "dft", "energy_above_hull_meV_per_atom": 0, "magnetic_order": "none"}, "notes_on_the_results": {"notes": ["The direction of the lowest principal value lies 8° from the normal to b and c.", "The conductivity would be 14% higher without four-phonon scattering, and unchanged in the relaxation-time approximation.", "Our own correction for the longest sound waves, which phono3py's mesh samples poorly, gives 13% of the conductivity.", "The grains' walls are taken to scatter every phonon. The conductivity in grains includes 0.12 W/(m K) of tunnelling, which was calculated again with the walls' scattering added to the modes' widths. The values by axis within one grain include tunnelling.", "Tunnelling isn't calculated again for the mean values without four-phonon scattering and with one isotope of each element, but is held at 0.12 W/(m K).", "By the fitted force constants, the lowest optical mode at Γ is 32 cm⁻¹, with 66% of its kinetic energy on Cs and 26% on Ag; and the lowest mode of the waves that double the cell, at q = (0, 1/2, 0), is 23 cm⁻¹, with 37% of its kinetic energy on Cs, 26% on Ag, 20% on Te and 17% on S. Under 40 cm⁻¹ the fit can be off by tens of cm⁻¹, and can hide a weak instability. A mode can be low because its atoms are heavy, so these shares needn't show which atom is held most loosely.", "At 300 K its phonons are strongly damped. Heat then also shifts their frequencies, which is left out, and can change the value by a third or more.", "A separate calculation of its harmonic spectrum, by frozen waves, found no imaginary mode at its own wavevectors."]}, "run_times": {"this_property": ["Drawing of randomly displaced supercells: 3 s on 4 vCPUs (AMD EPYC).", "r²SCAN+rVV10 single point, 74 runs: from 11 s (96 atoms, 2 k-points) to 2.9 min (120 atoms, 2×2×2 k-mesh) on 16 vCPUs, summing to 49 min.", "r²SCAN DFPT permittivity and Born charges with their ground state (24 atoms, 24 k-points, further k-points of its own for the field's response): 38 s on 16 vCPUs (AMD EPYC).", "phono3py and FourPhonon, phonon Boltzmann transport with three-phonon scattering and randomly sampled four-phonon processes, after a fit of force constants to given forces (24 atoms, 245 three-phonon q-points): 7.0 min on 16 vCPUs (AMD EPYC).", "Together these used 15 vCPU-hours."]}}